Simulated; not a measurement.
{"formula": "Sr2YMn3O8", "space_group": "P4/mmm", "property": "magnetocrystalline anisotropy and orbital moments", "method": {"name": "r²SCAN with spin–orbit coupling, by second variation with a local stand-in for r²SCAN's exchange–correlation kernel in the spins' response", "program": "dft", "known_error": "On 20 ferromagnetic metals in our tests, given their measured structures and orders, it had the measured easy direction for 15 and the anisotropy constant within a factor of two for 10, but another order can reverse its sign."}, "notes": ["These values belong to the calculated collinear order, which may well not be the real one, and another order would have others.", "The finest k-mesh has 1,296 points, with 187 empty bands and a smearing of 0.1 eV.", "The remaining notes are on the crystal's structure and ground state.", "r²SCAN+U can choose the wrong magnetic order, or give one to a crystal that really has none."], "caution": "The crystal's structure or ground state is in some doubt; see the notes after the results.", "structure": {"cell": {"a": 3.859, "c": 11.488}, "sites": [["Sr", "2g", 0, 0, 0.3439], ["Y", "1a", 0, 0, 0], ["Mn", "1d", 0.5, 0.5, 0.5], ["Mn", "2h", 0.5, 0.5, 0.158], ["O", "2e", 0, 0.5, 0.5], ["O", "2h", 0.5, 0.5, 0.3298], ["O", "4i", 0, 0.5, 0.1223]], "relaxed_in": "r²SCAN+U (U = 1.7 eV on Mn)", "starting_structure": "a guess, made by putting other elements into a known structure and scaling its cell"}, "values": {"anisotropy_constant_MJ_per_m3": null}, "ground_state": {"method": "r²SCAN+U", "program": "dft", "energy_above_hull_meV_per_atom": 16, "magnetic_order": "antiferromagnetic", "kind_of_order_is_decided_in_this_method": false}, "notes_on_the_results": {"notes": ["None of the figures below is given as a value, since it is an oxide or a halide that comes out as a metal, which is often false and then spoils the anisotropy.", "Spin–orbit coupling is added to the collinear state by second variation. In r²SCAN the spin moments within atomic spheres are Mn1 ±2.95, Mn2 ±3.44, O1 ±0.04, O2 ±0.11, O3 ±0.04 μB. This calculation leaves out the U, so its moments and gap differ from the ground state's.", "The easy axis comes out as c. Spins at right angles to it, along a, cost 0.0183 meV per magnetic atom more, so K = 0.052 MJ/m³, to within about 0.005 from the k-points and their smearing.", "Orbital moments within atomic spheres, in second variation, with the spins along c and then along a, and positive where parallel to the atom's spin: Mn1 −0.014 and −0.016; Mn2 −0.018 and −0.007; O1 0.002 and 0.001 μB.", "In the calculated order, spins are opposed in all of the Mn2–Mn2 pairs at 3.63 Å and in none of the Mn1–Mn1 pairs at 3.86 Å. An element's sites are numbered as they come in the structure. The real crystal's pattern can be another.", "The remaining notes are on the crystal's structure and ground state.", "The Mn ions lie on a symmetry axis and, by a rough count from the net moment, may have their d level partly filled, and no run started from a Jahn–Teller distortion that alternates from ion to ion. So r²SCAN+U could have missed a gap that needs such a distortion, or an order of the orbitals or charges.", "The crystal comes out as a metal with its U, which suits insulators: a U favours moments, and an order of charges or orbitals that would open a gap can be missed."]}, "run_times": {"this_property": ["r²SCAN single point with force-theorem magnetic anisotropy, 2 runs (28 atoms, 162 k-points, spin-polarised): 85 s and 11 min (1,296-point k-mesh for the non-self-consistent bands) on 16 vCPUs (AMD EPYC).", "pymatgen, Ewald sums of magnetic dipoles: 2 s on 4 vCPUs (Intel Xeon).", "Together these used 3.2 vCPU-hours."]}}